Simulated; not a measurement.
{"title": "A matched pair for the selective deposition of Mo: MoCl₅, with aniline as the inhibitor, on Mo(110) and on bare HfO₂", "precursor": "MoCl₅ [molybdenum pentachloride]", "inhibitor": "aniline", "co-reactant": "H₂ [hydrogen]", "series": ["Selective deposition: MoCl₅ [molybdenum pentachloride], after aniline, on two surfaces. The first is bare Mo(110), and the second is each member in turn"], "method": "Plane-wave PAW DFT, on periodic slabs. Learned potentials quenched any glass and proposed the poses and paths, and r²SCAN+rVV10 refined the lowest, so it gives the structures, bond lengths and charges. The other functionals' energies are single points on those structures, with hybrids only where the slab has a gap. A lower pose or path may exist, and only a few sorts of first reaction were searched. On a layer those were up to three sorts at what is left of the surface, and one attack on the inhibitor.", "known_errors": "Such calculations failed our test of whether they predict a measured selectivity. A kinetic rule, which we fixed beforehand, turned their energies into a call of growth on one surface, on the other, or with no selectivity. It was right for 22 of 50 published cases (44%), where always saying “no selectivity” is right for 25. Of the 25 selective cases it got 6 and had 3 backwards, and it called 9 of the other 25 selective. Where all the functionals agreed it was right for 19 of 38. On 24 further cases it got 11, as does that same guess. This tests the slabs, the energies and that rule together, and says nothing of any one energy's accuracy. The simpler comparisons of rates that are given here weren't tested themselves, and neither they nor the methods' agreement should be read as a forecast of whether or where a film grows. Each surface is one small, ideal patch, which is taken to stay as it is. A rate is that of the most reactive site that was found, however scarce, so a face with few such sites can seem as reactive as one with many. Steps, grain boundaries, dirt, later reactions, the precursor's decomposition in the gas and the growth of nuclei are left out, so a ratio of first steps' rates isn't a film's selectivity. This method's transition states missed our check against measurements: r²SCAN+rVV10 put 18 of 19, mostly of small molecules on silicon and metals, lower against the gas than experiments do, and was off by 0.38 eV on average (76% of their mean size, or 3.7 decades in a rate at 250 °C), and rev-vdW-DF2 by 0.30 eV (59%). A second check judged r²SCAN+rVV10's mean errors by pass marks that we fixed beforehand. Its measurements are mostly of small molecules, and its desorptions mostly of weakly bound ones, near 200 K. The 55 free-energy barriers to desorption from metals were 22% off, mostly too high, which passes, but is no better than guessing one value for all (rev-vdW-DF2 was 30% off, mostly too low, and misses). Without Au and Ag r²SCAN+rVV10's error is 32%, which would miss. The 31 on bare oxides and graphite were 18% off, which passes (rev-vdW-DF2 was 29% off, and misses). The 20 prefactors of desorption were 1.5 decades off, mostly too high, which only just passes, but is no better than guessing one value for all. The 16 free-energy barriers to a first reaction on metals were 26% off, mostly too low, which misses (rev-vdW-DF2 was 26% off, mostly too low, and misses). The 14 free-energy barriers to a layer's decomposition on metals were 51% off, mostly too high, which misses, and is no better than guessing one value for all (rev-vdW-DF2 was 50% off, and misses). The worst was four times too high, in a perfect layer that left its fragments no free site, and 3 more layers gave no value. The 10 chances that a precursor reacts at a collision were 4.2 decades off, too high in 8, which misses, and is no better than guessing one value for all (rev-vdW-DF2 was 4.0 decades off, too high in 8, and misses). About half of those references are our estimates from the dose that saturates a face, whereas the calculation is for its best site. The 12 chances that H₂ or CH₄ reacts at a collision with a metal were 1.6 decades off, too high in 12, which passes (rev-vdW-DF2 was 1.0 decades off, too high in 10, and passes). The 43 full layers' densities were 27% off, which misses. On metals the outcome was right for 42 of 43 molecules that react on heating, and 18 of 27 that leave whole, which misses. Another 5 of its slowest cases hadn't ended. No rate was checked for a precursor of Mo, Ru or Hf, on a native oxide, or for any precursor on a layer.", "definitions": "Energies are electronic ones, in eV, with no zero-point term. A binding energy, a top and a reaction energy count from the surface and the molecule apart, and are negative where they lie lower. A reaction's top is its highest saddle, or what stands in for one, and its products may lie higher still. Its barrier is that top above the whole molecule's bound state, as it's given. No barrier was searched between that state and the gas or a path's start, so the desorption barrier is taken as the binding's size. A reaction's values are those of the site where its path was followed, and its product may lie lower at another. A table of the fastest reaction's rates takes each method's own fastest at each temperature. But on a layer each reaction's way in from the gas was followed too, and gives the top where it's the harder step. A layer's loss counts from the intact layer, with any co-reactant apart. It's that of one of the better-held molecules, so a weaker one may go sooner, and the last ones later. A method that has no value for it is given r²SCAN+rVV10's in the fates. Those and the uptakes are a freshly dosed layer's, before any co-reactant. A star marks what is bound to the surface, and ·H a molecule or ligand that has taken up a hydrogen.", "rates": {"about": "Rates are by transition-state theory, from each named method's energies on r²SCAN+rVV10's structures, with a value for each temperature. The spread is the range of the methods' logarithms. rev-vdW-DF2 and optB88-vdW are close kin, so their agreement shows little. Gases are ideal, with their translation, rigid rotation, symmetry number and spin. Calculated vibrations are r²SCAN+rVV10's harmonic ones, of the whole molecule and of the surface's light atoms that it engages. A small imaginary one counts as real, and any under 50 cm⁻¹ is raised to that. Vibrations from the clean face are r²SCAN+rVV10's harmonic ones for the same sort of state without the inhibitor, so they leave out any entropy that crowding takes. Estimated vibrations come from a rule of ours, which turns a gas's rigid motions into soft vibrations and is fitted to calculated ones, so their prefactors are only typical ones. On 919 calculated states, most of them outside that fit, it misses the free energy's thermal part by 12% on average (about 13-fold in a rate at 280 °C), and by far more with bulky ligands, so it's shifted to match a like calculated state where there is one. Every site is taken to cover 0.2 nm², to match the calculated one, to ignore its neighbours and to trap each molecule that strikes it while it's empty. Desorption follows from that by detailed balance. “At once” marks a constant over kT/h, about 10¹³ s⁻¹, where this theory fails and no spread is given. A reaction's rate is how fast an unreacted site is converted for good, if that were its only reaction. A product can fall back until its by-product leaves, or until a further step uses it up, which is assumed to take a second. Only the time that a site spends unreacted is counted, so a rate can exceed that step's. A reaction with no barrier, whose product lies below the bound molecule, is taken straight from the gas, with no wait as that molecule, so its rate is an upper limit. A layer's group that leaves as a molecule counts as lost only once it's in the gas. An H atom that splits off an arriving molecule on a metal is assumed not to return. The rate includes the wait for a molecule, so it can't exceed the collisions, and methods that all reach that limit may still differ on the barrier. Tunnelling, other conformers and a weakly bound molecule's free gliding are left out, so the spread isn't the whole error. These are single steps on an ideal face, and not rates of growth.", "celsius": [250, 400, 550], "pressures_Pa": {"precursor": 10, "inhibitor": 100, "co-reactant": 100}}, "surfaces": {"Mo(110)": {"is": "bare Mo(110)", "work_function_eV": {"r²SCAN+rVV10": 4.74}}, "bare HfO₂": {"is": "bare amorphous HfO₂", "note": "This is one patch of 1.2 nm² of one glass, whose sites differ from each other and from other patches'.", "slab's_band_edges_from_the_vacuum_eV": {"r²SCAN+rVV10": {"highest_filled": -7.09, "lowest_empty": -2.8}, "HSE06-D3(BJ)": {"highest_filled": -7.79, "lowest_empty": -2.43}}}}, "precursor_on_the_clean_surfaces": {"Mo(110)": {"cell": "1.12 nm², 64 atoms before the gas, 3×3 k-points and 510 eV", "doubts": ["Some of these results are doubtful; see the notes after them."], "whole_molecule": {"held_by": "4 bonds between its Mo and the face's Mo and 8 bonds between its Cl and the face's Mo", "shortest_distances_Å": {"its Mo to the face's Mo": 2.58, "its Cl to the face's Mo": 2.41}, "its_most_stretched_bond": "Mo–Cl, by 16%", "bader_charge_of_the_bound_molecule_e": -1.8, "binding_energy_eV": {"r²SCAN+rVV10": -6.78, "rev-vdW-DF2": -6.31, "optB88-vdW": -6.23, "spread": "0.55 eV (8%)"}, "vibrations": "calculated", "desorption": {"log10_prefactor_per_second_at_400_C": 17.4, "log10_rate_constant_per_second": {"r²SCAN+rVV10": [-46.6, -32.3, -23.3], "rev-vdW-DF2": [-42.0, -28.8, -20.4], "optB88-vdW": [-41.3, -28.2, -19.9], "spread": [5.3, 4.1, 3.4]}}}, "fastest_reaction_by_r²SCAN+rVV10_at_400_C": {"equation": "MoCl₅ → MoCl₄* + Cl*", "doubts": ["Some of these results are doubtful; see the notes after them."], "sort": "scission of its Mo–Cl bond", "bader_charge_of_the_gas's_atoms_at_its_end_e": -2.19, "reaction_energy_eV": {"r²SCAN+rVV10": -7.56, "rev-vdW-DF2": -6.98, "optB88-vdW": -6.85, "spread": "0.71 eV (9%)"}, "vibrations": "calculated", "notes_on_the_results": {"doubts": ["No barrier was found on the path to its product, so its rate is an upper limit."]}}, "log10_rate_of_the_fastest_reaction_per_site_per_second": {"r²SCAN+rVV10": [4.1, 4.1, 4.0], "rev-vdW-DF2": [4.1, 4.1, 4.0], "optB88-vdW": [4.1, 4.1, 4.0], "spread": [0.0, 0.0, 0.0]}, "notes_on_the_results": {"doubts": ["The search for poses also met a reacted state (MoCl₅ → MoCl₃* + Cl* + Cl*) at about -7.7 eV in r²SCAN+rVV10, below the bound molecule and every product on the surface that is given. No path to it is given, so the molecule may be held more firmly than these values and rates suggest."]}}, "bare HfO₂": {"cell": "1.19 nm², 93 atoms before the gas, 1×1 k-points and 540 eV", "whole_molecule": {"held_by": "2 bonds between its Mo and the face's O and 3 bonds between its Cl and the face's Hf", "shortest_distances_Å": {"its Mo to the face's O": 1.86, "its Cl to the face's Hf": 2.57}, "its_most_stretched_bond": "Mo–Cl, by 16%", "bader_charge_of_the_bound_molecule_e": -0.37, "binding_energy_eV": {"r²SCAN+rVV10": -3.35, "rev-vdW-DF2": -2.83, "optB88-vdW": -3.04, "HSE06-D3(BJ)": -3.57, "spread": "0.74 eV (22%)"}, "vibrations": "calculated", "desorption": {"log10_prefactor_per_second_at_400_C": 18.3, "log10_rate_constant_per_second": {"r²SCAN+rVV10": [-12.7, -5.7, -1.4], "rev-vdW-DF2": [-7.6, -1.8, 1.8], "optB88-vdW": [-9.7, -3.4, 0.5], "HSE06-D3(BJ)": [-14.7, -7.3, -2.7], "spread": [7.1, 5.5, 4.5]}}}, "fastest_reaction_by_r²SCAN+rVV10_at_400_C": {"equation": "MoCl₅ → MoCl₄* + Cl*", "doubts": ["Some of these results are doubtful; see the notes after them."], "sort": "scission of its Mo–Cl bond", "bader_charge_of_the_gas's_atoms_at_its_end_e": -0.37, "reaction_energy_eV": {"r²SCAN+rVV10": -3.83, "rev-vdW-DF2": -3.3, "optB88-vdW": -3.52, "HSE06-D3(BJ)": -4.25, "spread": "0.95 eV (25%)"}, "vibrations": "calculated", "notes_on_the_results": {"doubts": ["No barrier was found on the path to its product, so its rate is an upper limit.", "Its reaction energy is that of a lower form of the product, to which no way was calculated."]}}, "log10_rate_of_the_fastest_reaction_per_site_per_second": {"r²SCAN+rVV10": [4.1, 4.1, 4.0], "rev-vdW-DF2": [4.1, 4.1, 4.0], "optB88-vdW": [4.1, 4.1, 4.0], "HSE06-D3(BJ)": [4.1, 4.1, 4.0], "spread": [0.0, 0.0, 0.0]}}}, "inhibitor_on_the_clean_surfaces": {"Mo(110)": {"cell": "1.12 nm², 64 atoms before the gas, 3×3 k-points and 510 eV", "whole_molecule": {"held_by": "10 bonds between its C and the face's Mo and 1 bond between its N and the face's Mo", "shortest_distances_Å": {"its C to the face's Mo": 2.2, "its N to the face's Mo": 2.3}, "its_most_stretched_bond": "C–C, by 5%", "bader_charge_of_the_bound_molecule_e": -0.97, "binding_energy_eV": {"r²SCAN+rVV10": -3.47, "rev-vdW-DF2": -3.16, "optB88-vdW": -2.94, "spread": "0.53 eV (15%)"}, "vibrations": "calculated", "desorption": {"log10_prefactor_per_second_at_400_C": 18.8, "log10_rate_constant_per_second": {"r²SCAN+rVV10": [-14.3, -6.9, -2.2], "rev-vdW-DF2": [-11.3, -4.6, -0.3], "optB88-vdW": [-9.2, -2.9, 1.0], "spread": [5.1, 4.0, 3.2]}}}, "fastest_reaction_by_r²SCAN+rVV10_at_400_C": {"equation": "aniline → NHPh* + H*, by N–H scission", "doubts": ["Some of these results are doubtful; see the notes after them."], "sort": "scission of its N–H bond", "lengths_at_its_top_Å": {"N–H, parting": 1.4}, "bader_charge_of_the_gas's_atoms_at_its_end_e": -1.69, "barrier_eV": {"r²SCAN+rVV10": 0.92, "rev-vdW-DF2": 0.9, "optB88-vdW": 0.92, "spread": "0.02 eV (2%)"}, "top_eV": {"r²SCAN+rVV10": -2.55, "rev-vdW-DF2": -2.26, "optB88-vdW": -2.02, "spread": "0.53 eV (21%)"}, "reaction_energy_eV": {"r²SCAN+rVV10": -3.72, "rev-vdW-DF2": -3.34, "optB88-vdW": -3.16, "spread": "0.56 eV (15%)"}, "vibrations": "calculated", "log10_prefactor_per_second_at_400_C": 13.5, "notes_on_the_results": {"doubts": ["By r²SCAN+rVV10 at 400 °C its H could return within a second, so its rate holds only if that H is carried off.", "Its reaction energy is that of a lower form of the product, to which no way was calculated."]}}, "log10_rate_of_the_fastest_reaction_per_site_per_second": {"r²SCAN+rVV10": [5.3, 5.3, 5.3], "rev-vdW-DF2": [5.3, 5.3, 5.3], "optB88-vdW": [5.3, 5.3, 5.3], "spread": [0.0, 0.0, 0.0]}, "other_reactions": [{"equation": "aniline → C₆H₆N* + H*, by C–H scission", "r²SCAN+rVV10": {"reaction_energy_eV": -3.48}}]}, "bare HfO₂": {"cell": "1.19 nm², 93 atoms before the gas, 1×1 k-points and 540 eV", "whole_molecule": {"held_by": "1 bond between its N and the face's Hf and 1 hydrogen bond between its H and the face's O", "shortest_distances_Å": {"its N to the face's Hf": 2.35, "its H to the face's O": 2.26}, "its_most_stretched_bond": "N–C, by 4%", "bader_charge_of_the_bound_molecule_e": 0.09, "binding_energy_eV": {"r²SCAN+rVV10": -2.13, "rev-vdW-DF2": -1.85, "optB88-vdW": -2.08, "HSE06-D3(BJ)": -2.3, "ωB97M-V": -2.27, "spread": "0.45 eV (21%)"}, "vibrations": "calculated", "desorption": {"log10_prefactor_per_second_at_400_C": 18.0, "log10_rate_constant_per_second": {"r²SCAN+rVV10": [-1.1, 3.1, 5.8], "rev-vdW-DF2": [1.6, 5.2, 7.5], "optB88-vdW": [-0.7, 3.5, 6.1], "HSE06-D3(BJ)": [-2.8, 1.9, 4.8], "ωB97M-V": [-2.5, 2.1, 5.0], "spread": [4.4, 3.3, 2.7]}}}, "fastest_reaction_by_r²SCAN+rVV10_at_400_C": {"equation": "aniline → NHPh* + H*, by N–H scission", "doubts": ["Some of these results are doubtful; see the notes after them."], "sort": "scission of its N–H bond", "lengths_at_its_top_Å": {"N–H, parting": 1.37, "H–O, forming": 1.18, "N–Hf, forming": 2.25}, "bader_charge_of_the_gas's_atoms_at_its_end_e": 0.01, "barrier_eV": {"r²SCAN+rVV10": 0.57, "rev-vdW-DF2": 0.52, "optB88-vdW": 0.61, "HSE06-D3(BJ)": 0.66, "ωB97M-V": 0.71, "spread": "0.19 eV (33%)"}, "top_eV": {"r²SCAN+rVV10": -1.57, "rev-vdW-DF2": -1.33, "optB88-vdW": -1.47, "HSE06-D3(BJ)": -1.64, "ωB97M-V": -1.56, "spread": "0.31 eV (20%)"}, "reaction_energy_eV": {"r²SCAN+rVV10": -2.03, "rev-vdW-DF2": -1.72, "optB88-vdW": -1.86, "HSE06-D3(BJ)": -2.17, "ωB97M-V": -2.12, "spread": "0.45 eV (22%)"}, "vibrations": "calculated", "log10_prefactor_per_second_at_400_C": 13.1, "notes_on_the_results": {"doubts": ["By r²SCAN+rVV10 at 400 °C its product mostly falls back, so its rate rests on the assumed further step, and would be higher if that is quicker.", "Its reaction energy is that of a lower form of the product, to which no way was calculated."]}}, "log10_rate_of_the_fastest_reaction_per_site_per_second": {"r²SCAN+rVV10": [0.0, 0.1, -0.4], "rev-vdW-DF2": [-0.3, -0.3, -2.2], "optB88-vdW": [-1.2, -0.8, -1.4], "HSE06-D3(BJ)": [-0.3, -0.1, 0.0], "ωB97M-V": [-0.4, -0.2, -0.2], "spread": [1.2, 0.9, 2.2]}}}, "inhibitor_layers": {"Mo(110)": {"form": "a layer of C₆H₆N from aniline, held by N–Mo and C–Mo bonds (aniline → C₆H₆N* + ½ H₂)", "molecules_in_the_cell": 4, "molecules_per_nm2": 2.6, "height_Å": 2.8, "bonds_to_the_face": {"N–Mo": {"for_each_molecule": 2.2, "mean_Å": 2.29}, "C–Mo": {"for_each_molecule": 9.5, "mean_Å": 2.43}}, "share_of_the_face_hidden_from_above": 0.93, "widest_opening_from_above_Å": 1.1, "widest_opening_with_one_missing_Å": 4.7, "energy_of_adding_the_first_eV": {"r²SCAN+rVV10": -3.3, "rev-vdW-DF2": -3.06, "optB88-vdW": -2.84, "spread": "0.46 eV (14%)"}, "loss_by_H₂": {"equation": "C₆H₆N* + H₂ → aniline + H*", "doubts": ["Some of these results are doubtful; see the notes after them."], "top_eV": {"r²SCAN+rVV10": 1.12, "rev-vdW-DF2": 1.14, "optB88-vdW": 1.23, "spread": "0.11 eV (10%)"}, "note": "In r²SCAN+rVV10 its top is crossed far faster than this, and the rate is set by the escape of what leaves.", "reaction_energy_with_the_by_product_adsorbed_eV": {"r²SCAN+rVV10": -0.27, "rev-vdW-DF2": -0.11, "optB88-vdW": -0.04, "spread": "0.23 eV (85%)"}, "reaction_energy_with_the_by_product_in_the_gas_eV": {"r²SCAN+rVV10": 2.42, "rev-vdW-DF2": 2.2, "optB88-vdW": 2.02, "spread": "0.40 eV (17%)"}, "the_same_with_the_product_settled_to_a_lower_form_which_the_rates_do_not_use_eV": {"r²SCAN+rVV10": 2.03, "rev-vdW-DF2": 1.83, "optB88-vdW": 1.66, "spread": "0.37 eV (18%)"}, "vibrations": "calculated", "notes_on_the_results": {"doubts": ["A stretch of its way has no located saddle, and a higher one may lie there.", "One of its bonds parts where no saddle was located, so its saddle is that of another stage.", "The layer is crowded, in that its weakest molecule gains 0.5 eV less than a lone one in r²SCAN+rVV10. Any one molecule's loss can relieve that, so a fast loss may only thin the layer."]}}}, "bare HfO₂": {"form": "a layer of C₆H₆N and H from aniline, held by N–Hf bonds (aniline → C₆H₆N* + H*)", "molecules_in_the_cell": 2, "molecules_per_nm2": 1.7, "height_Å": 3.0, "bonds_to_the_face": {"N–Hf": {"for_each_molecule": 1.0, "mean_Å": 2.24}}, "share_of_the_face_hidden_from_above": 0.6, "widest_opening_from_above_Å": 4.1, "widest_opening_with_one_missing_Å": 6.1, "face's_protons_left_in_the_cell": {"O–H": 1}, "energy_of_adding_the_first_eV": {"r²SCAN+rVV10": -2.03, "rev-vdW-DF2": -1.72, "optB88-vdW": -1.86, "HSE06-D3(BJ)": -2.17, "ωB97M-V": -2.12, "spread": "0.45 eV (22%)"}}}, "precursor_on_a_full_layer": {"Mo(110)": {"cell": "1.54 nm², with 140 atoms in the slab and its layer, 2×2 k-points and a cutoff of 510 eV", "doubts": ["Some of these results are doubtful; see the notes after them."], "whole_molecule": {"held_by": "the charge that it has traded with the surface, with hydrogen bonding of its Cl to an inhibitor's H", "shortest_distances_Å": {"its Cl to an inhibitor's H": 2.27}, "height_of_its_Mo_above_the_undisturbed_layer's_highest_heavy_atom_Å": 3.3, "bader_charge_of_the_bound_molecule_e": -0.88, "binding_energy_eV": {"r²SCAN+rVV10": -2.32, "rev-vdW-DF2": -1.84, "optB88-vdW": -2.09, "spread": "0.48 eV (21%)"}, "vibrations": "estimated", "desorption": {"log10_prefactor_per_second_at_400_C": 16.8, "log10_rate_constant_per_second": {"r²SCAN+rVV10": [-4.1, 0.6, 3.5], "rev-vdW-DF2": [0.5, 4.1, 6.4], "optB88-vdW": [-2.0, 2.3, 4.9], "spread": [4.6, 3.5, 2.9]}}}, "fastest_reaction_by_r²SCAN+rVV10_at_400_C": {"equation": "[C₆H₅N]H* + MoCl₅ → [C₆H₅N]MoCl₄* + HCl, where the inhibitor's group is in square brackets", "sort": "an attack at the inhibitor's own N–H", "lengths_at_its_top_Å": {"N–H, parting": 1.53, "H–Cl, forming": 1.43, "Mo–N, forming": 1.88}, "barrier_eV": {"r²SCAN+rVV10": 1.76, "rev-vdW-DF2": 1.5, "optB88-vdW": 1.49, "spread": "0.27 eV (15%)"}, "reaction_energy_with_the_by_product_in_the_gas_eV": {"r²SCAN+rVV10": -0.73, "rev-vdW-DF2": -0.54, "optB88-vdW": -0.74, "spread": "0.20 eV (27%)"}, "desorption_barrier_of_the_by_product_eV": {"r²SCAN+rVV10": 0.6, "rev-vdW-DF2": 0.57, "optB88-vdW": 0.63, "spread": "0.06 eV (10%)"}, "vibrations": "estimated", "log10_prefactor_per_second_at_400_C": 12.0}, "note_on_the_rates": "They take the molecule to wait as the bound ion, whose coverage isn't known. An empty site's rate, which is an upper limit, has a log10 of 2.3 at 400 °C in r²SCAN+rVV10.", "log10_rate_of_the_fastest_reaction_per_site_per_second": {"r²SCAN+rVV10": [-1.2, 1.1], "rev-vdW-DF2": [-2.4, 0.5, 0.4], "optB88-vdW": [-2.3, 0.9, 2.0]}, "notes_on_the_results": {"doubts": ["The bound precursor is partly or wholly an ion, with no bond to the face or the layer. Such ions repel, so this binding holds only for about one to a cell, and doesn't show that they would fill the sites. No hybrid checked that transfer of charge, which semilocal functionals tend to overstate."]}}, "bare HfO₂": {"note": "These take the layer as given, though r²SCAN+rVV10 doesn't show it to stay at 400 or 550 °C.", "cell": "1.19 nm², with 121 atoms in the slab and its layer, 1×1 k-points and a cutoff of 540 eV", "doubts": ["Some of these results are doubtful; see the notes after them."], "not_searched": ["The products of scission of its Mo–Cl bond were only the bound precursor, with a bridging ligand."], "whole_molecule": {"held_by": "bonding of its Mo to the face's O, bonding of its Cl to the face's Hf and hydrogen bonding of its Cl to an inhibitor's H", "shortest_distances_Å": {"its Cl to the face's Hf": 2.61, "its Mo to the face's O": 1.8}, "height_of_its_Mo_above_the_undisturbed_layer's_highest_heavy_atom_Å": -0.9, "bader_charge_of_the_bound_molecule_e": -0.47, "binding_energy_eV": {"r²SCAN+rVV10": -2.6, "rev-vdW-DF2": -2.2, "optB88-vdW": -2.48, "HSE06-D3(BJ)": -2.78, "spread": "0.58 eV (22%)"}, "vibrations": "estimated", "desorption": {"log10_prefactor_per_second_at_400_C": 18.9, "log10_rate_constant_per_second": {"r²SCAN+rVV10": [-5.5, 0.0, 3.4], "rev-vdW-DF2": [-1.7, 2.9, 5.8], "optB88-vdW": [-4.4, 0.8, 4.1], "HSE06-D3(BJ)": [-7.3, -1.4, 2.3], "spread": [5.6, 4.3, 3.5]}}}, "fastest_reaction_by_r²SCAN+rVV10_at_400_C": {"equation": "[C₆H₇N]* + MoCl₅ → [C₆H₇N]·MoCl₅, where the inhibitor's group is in square brackets", "doubts": ["Some of these results are doubtful; see the notes after them."], "sort": "an attack at the N that anchors the whole inhibitor, which it carries off", "lengths_at_its_top_Å": {"N–Hf, parting": 2.69, "Mo–N, forming": 2.57}, "barrier_eV": {"r²SCAN+rVV10": 1.47, "rev-vdW-DF2": 1.61, "optB88-vdW": 1.61, "HSE06-D3(BJ)": 1.48, "spread": "0.14 eV (10%)"}, "reaction_energy_with_the_by_product_in_the_gas_eV": {"r²SCAN+rVV10": 1.03, "rev-vdW-DF2": 0.85, "optB88-vdW": 1.05, "HSE06-D3(BJ)": 1.23, "spread": "0.38 eV (37%)"}, "vibrations": "calculated and estimated", "log10_prefactor_per_second_at_400_C": 13.2, "notes_on_the_results": {"doubts": ["In DFT its products didn't keep the equation's bonds while they lay together on the surface, so only their energy apart is given.", "Other bonds changed too, or an inhibitor was pushed up, and the energies include that."]}}, "log10_rate_of_the_fastest_reaction_per_site_per_second": {"r²SCAN+rVV10": [-14.2, -6.5, -1.8], "rev-vdW-DF2": [-8.6, -2.2, 0.0], "optB88-vdW": [-13.3, -5.8, -1.4], "HSE06-D3(BJ)": [-17.9, -9.4, -4.0], "spread": [9.3, 7.2, 4.0]}, "notes_on_the_results": {"doubts": ["Other bonds changed too, or an inhibitor was pushed up, and the energies include that.", "D3's coefficients for Mo switch near these structures, by a step of about 0.10 eV for each such atom, so HSE06-D3(BJ)'s values are less sure."]}}}, "precursor_on_a_layer_with_one_molecule_missing": {"Mo(110)": {"cell": "1.54 nm², with 127 atoms in the slab and its layer, 2×2 k-points and a cutoff of 510 eV", "not_searched": ["No further reaction was searched, since in the learned potential the precursor reacts freely with the face itself."], "whole_molecule": {"held_by": "bonding of its Mo to the face's Mo and bonding of its Cl to the face's Mo", "shortest_distances_Å": {"its Cl to the face's Mo": 2.48, "its Mo to the face's Mo": 2.53}, "height_of_its_Mo_above_the_undisturbed_layer's_highest_heavy_atom_Å": -0.2, "bader_charge_of_the_bound_molecule_e": -2.05, "binding_energy_eV": {"r²SCAN+rVV10": -6.45, "rev-vdW-DF2": -5.9, "optB88-vdW": -5.85, "spread": "0.60 eV (9%)"}, "vibrations": "estimated", "desorption": {"log10_prefactor_per_second_at_400_C": 18.1, "log10_rate_constant_per_second": {"r²SCAN+rVV10": [-42.8, -29.2, -20.6], "rev-vdW-DF2": [-37.5, -25.1, -17.2], "optB88-vdW": [-37.0, -24.7, -16.9], "spread": [5.8, 4.5, 3.7]}}}, "fastest_reaction_by_r²SCAN+rVV10_at_400_C": {"equation": "MoCl₅ → MoCl₄* + Cl*", "doubts": ["Some of these results are doubtful; see the notes after them."], "sort": "scission of its Mo–Cl bond", "reaction_energy_eV": {"r²SCAN+rVV10": -6.49, "rev-vdW-DF2": -5.87, "optB88-vdW": -5.77, "spread": "0.72 eV (11%)"}, "vibrations": "from the clean face and estimated", "notes_on_the_results": {"doubts": ["No barrier was found on the path to its product, so its rate is an upper limit.", "That nothing hinders its way from the gas is the learned potential's finding alone."]}}, "log10_rate_of_the_fastest_reaction_per_site_per_second": {"r²SCAN+rVV10": [4.1, 4.1, 4.0], "rev-vdW-DF2": [4.1, 4.1, 4.0], "optB88-vdW": [4.1, 4.1, 4.0], "spread": [0.0, 0.0, 0.0]}}, "bare HfO₂": {"note": "These take the layer as given, though r²SCAN+rVV10 doesn't show it to stay at 400 or 550 °C.", "cell": "1.19 nm², with 107 atoms in the slab and its layer, 1×1 k-points and a cutoff of 540 eV", "doubts": ["Some of these results are doubtful; see the notes after them."], "whole_molecule": {"held_by": "bonding of its Mo to the face's O and bonding of its Cl to the face's Hf", "shortest_distances_Å": {"its Cl to the face's Hf": 2.61, "its Mo to the face's O": 2.08}, "height_of_its_Mo_above_the_undisturbed_layer's_highest_heavy_atom_Å": -1.2, "bader_charge_of_the_bound_molecule_e": -0.9, "binding_energy_eV": {"r²SCAN+rVV10": -3.32, "rev-vdW-DF2": -2.51, "optB88-vdW": -2.84, "HSE06-D3(BJ)": -3.72, "spread": "1.21 eV (36%)"}, "vibrations": "estimated", "desorption": {"log10_prefactor_per_second_at_400_C": 16.8, "log10_rate_constant_per_second": {"r²SCAN+rVV10": [-13.8, -7.0, -2.7], "rev-vdW-DF2": [-6.0, -0.9, 2.3], "optB88-vdW": [-9.2, -3.4, 0.3], "HSE06-D3(BJ)": [-17.6, -9.9, -5.1], "spread": [11.6, 9.0, 7.4]}}}, "fastest_reaction_by_r²SCAN+rVV10_at_400_C": {"equation": "[C₆H₅N]H* + MoCl₅ → [C₆H₅N]MoCl₄* + HCl, where the inhibitor's group is in square brackets", "doubts": ["Some of these results are doubtful; see the notes after them."], "sort": "an attack at the inhibitor's own N–H", "reaction_energy_with_the_by_product_in_the_gas_eV": {"r²SCAN+rVV10": -2.18, "rev-vdW-DF2": -1.84, "optB88-vdW": -2.0, "HSE06-D3(BJ)": -2.52, "spread": "0.68 eV (31%)"}, "desorption_barrier_of_the_by_product_eV": {"r²SCAN+rVV10": 1.09, "rev-vdW-DF2": 0.98, "optB88-vdW": 1.04, "HSE06-D3(BJ)": 1.06, "spread": "0.11 eV (10%)"}, "vibrations": "estimated", "notes_on_the_results": {"doubts": ["No barrier was found on the path to its product, so its rate is an upper limit.", "That nothing hinders its way from the gas is the learned potential's finding alone.", "The search met a form of the layer that lies 0.17 eV below the one that it was given, and its energies count from that.", "Other bonds changed too, or an inhibitor was pushed up, and the energies include that."]}}, "log10_rate_of_the_fastest_reaction_per_site_per_second": {"r²SCAN+rVV10": [4.1, 4.1, 4.0], "rev-vdW-DF2": [4.1, 4.1, 4.0], "optB88-vdW": [4.1, 4.1, 4.0], "HSE06-D3(BJ)": [4.1, 4.1, 4.0], "spread": [0.0, 0.0, 0.0]}, "other_reactions": [{"equation": "MoCl₅ → MoCl₄* + Cl*", "doubts": ["Some of these results are doubtful; see the notes after them."], "r²SCAN+rVV10": {"reaction_energy_eV": -3.19}, "notes_on_the_results": {"doubts": ["At 400 °C its product mostly falls back.", "The search met a form of the layer that lies 0.17 eV below the one that it was given, and its energies count from that.", "Other bonds changed too, or an inhibitor was pushed up, and the energies include that."]}}], "notes_on_the_results": {"doubts": ["The search met a form of the layer that lies 0.17 eV below the one that it was given, and its energies count from that.", "Other bonds changed too, or an inhibitor was pushed up, and the energies include that.", "D3's coefficients for Mo switch near these structures, by a step of about 0.11 eV for each such atom, so HSE06-D3(BJ)'s values are less sure."]}}}, "comparison": {"about": "These are calculated steps on ideal slabs, and no forecast of whether or where a film grows, even where the methods agree. A rule that we built on such steps called 22 of 50 published cases of selective deposition rightly (44%), where always saying “no selectivity” gets 25. What follows comes from the same states as the rates above. The precursor's uptake is how often an empty site gains it for at least a second. Where the bound molecule stays that long, every collision is assumed to count, less any that a calculated saddle before that state turns back. Otherwise it's the collisions times the chance of its likeliest reaction that leaves its central atom there. It has a range where a product can fall back or carry that atom off, or where the whole molecule, if it ignored its neighbours, would fill most sites but leaves within a second, as the further step that uses that state up takes a second or no time. Where r²SCAN+rVV10 has a by-product leave within that second, its calculated exit is the further step, and gives no range. By our own criterion the inhibitor stays where a lone molecule takes the layer's form within 100 s at 100 Pa, and then can't return to the gas within a second. A form that loses an H to a metal, or an acidic one to a bare metallic nitride's N or a metal's adsorbed O (whose hop to the metal is assumed), stays instead unless it's over 0.2 eV uphill in free energy, with that H adsorbed or gone as H₂ at 0.1 Pa, and always where we lack the H's energy. The layer is then taken to be complete, unless heat removes one of its molecules, or takes one over the top of a scission on a metal (other than a β hydrogen's), within a second, which may only thin it, and the precursor then has no rate. Nor has it where a form that wouldn't last crosses such a top, or loses one of two fragments other than H, sooner than it returns to the gas. Otherwise, where no form stays the surface is taken to be clean, though a few molecules may still break there, and where only another form does, whose layer wasn't calculated, the precursor has no rate. A layer is full by our own cut-off on what a further molecule gains, and a missing molecule's site is as it was before the inhibitor came. Further bonds, cross-links and reactions of a molecule's leftover ligands are left out, and only a few sorts of loss were searched. A form that has given off a by-product is assumed not to return, though on a hydroxylated oxide it might, by taking a neighbouring OH's proton.", "the_inhibitor's_fate": {"Mo(110)": {"note": "These leave out its decomposition, which has no calculated rate.", "r²SCAN+rVV10": ["stays unless it decomposes", "stays unless it decomposes", "stays unless it decomposes"], "rev-vdW-DF2": ["stays unless it decomposes", "stays unless it decomposes", "stays unless it decomposes"], "optB88-vdW": ["stays unless it decomposes", "stays unless it decomposes", "stays unless it decomposes"]}, "bare HfO₂": {"note": "These leave out its decomposition, which has no calculated rate.", "r²SCAN+rVV10": ["stays", "doesn't stay", "doesn't stay"], "rev-vdW-DF2": ["doesn't stay", "doesn't stay", "doesn't stay"], "optB88-vdW": ["stays in another form", "doesn't stay", "doesn't stay"], "HSE06-D3(BJ)": ["stays", "doesn't stay", "doesn't stay"], "ωB97M-V": ["stays", "doesn't stay", "doesn't stay"]}}, "log10_of_the_precursor's_uptake_on_Mo(110)_over_that_on_bare HfO₂": {"without the inhibitor": {"r²SCAN+rVV10": [0.0, 0.0, 0.0], "rev-vdW-DF2": [0.0, 0.0, 0.0], "optB88-vdW": [0.0, 0.0, 0.0], "spread": [0.0, 0.0, 0.0]}}, "at_400_C": {"the inhibitor": "By r²SCAN+rVV10, on Mo(110) the inhibitor stays unless it decomposes, and on bare HfO₂ it doesn't stay. On Mo(110) no rate is given for the layer's loss by heat. The film's own surface is like Mo(110), so in this model further doses of the inhibitor would fare on the film as they do there.", "without the inhibitor": "By r²SCAN+rVV10, on Mo(110) the precursor binds by 6.8 eV and stays, and is assumed to be taken up at every collision, which is an upper limit, as any barrier on its way in is left out. On bare HfO₂ the precursor binds by 3.4 eV and stays, and is assumed to be taken up at every collision, which is an upper limit, as any barrier on its way in is left out. Its calculated uptake is within tenfold on the two by all 3 methods. It's over 1 s⁻¹ on both by all 3 methods."}}, "run_times": {"about": "Measured hours of all the calculations that this pair draws on, most of which other records share. A card is a GPU.", "programs": ["dft", "dft", "PET-MAD-S 1.6.0", "simple-dftd3 1.7"], "r²SCAN+rVV10": {"core_hours": 1132.35, "card_hours": 0.94}, "rev-vdW-DF2": {"core_hours": 110.98}, "optB88-vdW": {"core_hours": 126.59}, "HSE06-D3(BJ)": {"core_hours": 97.98}, "ωB97M-V": {"core_hours": 167.09, "card_hours": 0.01}, "searches, and other runs": {"core_hours": 378.1, "card_hours": 0.22}}}